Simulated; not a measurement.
{"material": "rock-salt MgO, stress-free", "wanted": "its energy against competing phases", "series": ["rock-salt MO, stress-free: M changes"], "method": "Plane-wave PAW DFT in VASP 6.6.1 (a patched build, r10), at 0 K and without spin, in a neutral periodic cell, Mg₈O₈. It has a cutoff of 600 eV, mostly the GW potentials, a correction for Pulay stress, and 32 k-points, moved a quarter of a step off Γ. The learned potential PET-MAD searched for distortions from 34 shaken starts, and PBEsol relaxed its lowest minimum. Each functional relaxed the atoms and the lattice itself, and went on downhill wherever a vibration at Γ was unstable, alone or with a strain, whose stiffness was taken from the learned potential. So only distortions with this cell's period were tried. Each other phase has its own search and relaxations, in a cell and on a k-mesh of its own. The wurtzite cell had no test of its vibrations in DFT. HSE06's energies are for the r²SCAN+rVV10 structures, as PBEsol's on a fine k-mesh plus the hybrid's change from it on a coarse one.", "definitions": "A formula unit is that of the undoped host, MgO, with its share of any added or missing atoms. Energies have no zero-point or thermal part, and no surfaces. A cell's framework is the bonds of the cations on Mg's sites, up to 1.3 times each one's mean length. The cell counts as its phase while it keeps most of the ideal framework's bonds, gains few others, and keeps roughly its shape, so it may be tilted, distorted, or rebuilt around a dopant. Coordinations are Hoppe's effective ones. Wurtzite includes its flattened form, in which each atom has five bonds.", "known_errors": ["Against measurements, where the first method is judged by marks that were set beforehand.", "Whether (Be,Mg)O films grow as rock salt or as wurtzite, in r²SCAN+rVV10, PBEsol, the LDA and HSE06: it's right in 2, 2, 2 and 2 of 2 (mark 100%). That passes.", "In four cases, finer k-meshes moved these energies by up to 1.5 meV per formula unit (6% of that difference), and HSE06's by up to 4 meV (1% of that one).", "The learned potential slightly favours polar forms. Of the first 135 cells that were searched again from another seed, two ended lower, by 1 and 4 meV per formula unit. "], "the wurtzite phase's energy over the rock-salt one's, in meV per formula unit": {"r²SCAN+rVV10": 155.3, "PBEsol": 132.8, "LDA": 162.3, "HSE06": 102.7, "methods_agree_on_the_sign": "yes"}, "each_phase_in_r²SCAN+rVV10": {"rock-salt": {"space_group": "Fm-3m", "a_b_c_A": [4.187, 4.187, 4.187], "volume_per_formula_unit_A3": 18.35, "mean_bond_A_and_coordination": {"Mg": [2.093, 6.0]}, "framework's_bonds": {"ideal": 48, "lost": 0, "new": 0}, "largest_shift_from_an_ideal_site_A": 0.0, "HSE06_gap_eV": 6.66}, "wurtzite": {"space_group": "P6_3/mmc", "a_b_c_A": [3.472, 3.472, 4.169], "volume_per_formula_unit_A3": 21.76, "mean_bond_A_and_coordination": {"Mg": [2.032, 4.9]}, "framework's_bonds": {"ideal": 16, "lost": 0, "new": 4}, "largest_shift_from_an_ideal_site_A": 0.48, "HSE06_gap_eV": 5.12}}, "run_times": ["a search with the learned potential PET-MAD, 2 runs (8 to 16 atoms): 24 to 26 s each on 16 vCPUs (AMD EPYC).", "PBEsol permittivity and Born charges by perturbation theory in Quantum ESPRESSO (16 atoms): 637 s on 16 vCPUs (AMD EPYC).", "PBEsol forces on displaced atoms in Quantum ESPRESSO, 3 runs (16 atoms): 143 to 214 s each on 16 vCPUs (AMD EPYC)."]}